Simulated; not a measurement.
{"formula": "Cs3Cr2Br9", "space_group": "P6_3/mmc", "property": "altermagnetism and spin splitting", "method": {"name": "r²SCAN+U+rVV10 (U = 1 eV on Cr)", "program": "dft", "known_error": "Its classing of a given order agreed with a second analysis for all 137 antiferromagnets in our tests, so it is as sure as the calculated order and structure."}, "notes": ["These values belong to the calculated collinear order, which may well not be the real one, and another order would have others.", "The remaining notes are on the crystal's structure and ground state.", "In our tests on five chlorides and bromides, the gap in r²SCAN with a U was up to 1.5 eV too narrow.", "r²SCAN+U+rVV10 can choose the wrong magnetic order, or give one to a crystal that really has none."], "structure": {"cell": {"a": 7.481, "c": 18.653}, "sites": [["Cs", "2b", 0, 0, 0.25], ["Cs", "4f", "1/3", "2/3", 0.076], ["Cr", "4f", "1/3", "2/3", 0.6605], ["Br", "6h", 0.5124, 0.0248, 0.25], ["Br", "12k", 0.174, 0.348, 0.5895]], "relaxed_in": "r²SCAN+U+rVV10 (U = 1 eV on Cr)", "starting_structure": "a measured one from the Crystallography Open Database"}, "values": {"is_altermagnet": false, "largest_spin_moment_within_a_sphere_μB": 2.87, "best_other_order_less_best_altermagnet_meV_per_magnetic_atom": -3.6}, "ground_state": {"method": "r²SCAN+U+rVV10", "program": "dft", "energy_above_hull_meV_per_atom": 0, "magnetic_order": "antiferromagnetic"}, "notes_on_the_results": {"notes": ["In the calculated order, spins are parallel out to 3.34 Å, and opposed in 2/3 of the Cr–Cr pairs at 7.38 Å and in 2/3 at 7.48 Å. The real crystal's pattern can be another.", "It isn't an altermagnet, since a translation takes one spin's atoms to the other's, which makes the two spins' bands the same at every k-point. Of the orders that were searched, the best altermagnet lies 3.6 meV per Cr higher. That compares the best order of each sort on the structure and k-points of the search's rougher runs, and so leaves out what each gains by relaxing."]}}